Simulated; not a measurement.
{"formula": "C6H8FeKN3O10", "space_group": "P2/c", "property": "magnetic ground state among collinear orders", "method": {"name": "r²SCAN+U+rVV10 (U = 2.5 eV on Fe)", "program": "dft", "known_error": "On oxides and halides with a U in our tests, it told rightly whether a magnet has a net moment or is an antiferromagnet in 158 of 184, missed measured ordered moments by 0.3 μB on average, and gave an order to 10 of 11 that really have none. Its competing phases and elements may have used one too. Put on one zero, their energies agreed within 0.13 meV per atom in nine of ten, but about one magnetic run in fifty ended in another state."}, "notes": ["The moments are spins alone, and a site's is that within a sphere whose radius is about 0.4 of its atom's shortest bond.", "In our tests on oxides, the gap in r²SCAN with a U missed measured ones by 0.5 eV on average, and was about as often too wide as too narrow."], "caution": "Some of these results are doubtful; see the notes after them.", "values": {"magnetic_order": "antiferromagnetic", "kind_of_order_is_decided_in_this_method": true, "net_moment_μB_per_formula_unit": 0.0, "site_moments_μB": {"Fe": [3.58, -3.58]}, "list_of_orders": [{"order": "the ground state's order (spins opposed in none of the Fe–Fe pairs at 5.20 Å, all at 6.96 Å and all at 8.78 Å)", "energy_meV_per_magnetic_atom": -2.2}, {"order": "spins opposed in all of the Fe–Fe pairs at 5.20 Å, none at 6.96 Å and all at 8.78 Å", "energy_meV_per_magnetic_atom": -2.2}, {"order": "spins opposed in half of the Fe–Fe pairs at 5.20 Å, none at 6.96 Å and all at 8.78 Å", "energy_meV_per_magnetic_atom": -2.2}, {"order": "spins opposed in none of the Fe–Fe pairs at 5.20 Å, none at 6.96 Å and all at 8.78 Å", "energy_meV_per_magnetic_atom": -2.2}, {"order": "parallel spins", "energy_meV_per_magnetic_atom": 0}]}, "structure": {"cell": {"a": 6.964, "b": 8.782, "c": 10.101, "beta": 106.57}, "sites": [["K", "2e", 0, 0.06, 0.25], ["Fe", "2f", 0.5, 0.929, 0.25], ["C", "2f", 0.5, 0.2176, 0.25], ["C", "2f", 0.5, 0.3892, 0.25], ["C", "4g", 0.2844, 0.2952, 0.8973], ["C", "4g", 0.3972, 0.39, 0.8189], ["O", "4g", 0.1123, 0.288, 0.4363], ["O", "4g", 0.1982, 0.3631, 0.971], ["O", "4g", 0.2459, 0.0461, 0.5782], ["O", "4g", 0.2941, 0.1526, 0.8776], ["O", "4g", 0.4007, 0.149, 0.3178], ["N", "2f", 0.5, 0.6905, 0.25], ["N", "4g", 0.3911, 0.4598, 0.3212], ["H", "4g", 0.007, 0.3359, 0.468], ["H", "4g", 0.1963, 0.3646, 0.4107], ["H", "4g", 0.2053, 0.1426, 0.525], ["H", "4g", 0.2686, 0.03, 0.013]], "relaxed_in": "r²SCAN+U+rVV10 (U = 2.5 eV on Fe)", "starting_structure": "a measured one from the Crystallography Open Database"}, "ground_state": {"method": "r²SCAN+U+rVV10", "program": "dft", "energy_above_hull_meV_per_atom": 115}, "notes_on_the_results": {"notes": ["By their coarse meshes of k-points, the list's energies can be several meV off.", "Spins are parallel out to 5.20 Å, and opposed in all of the Fe–Fe pairs at 6.96 Å and in all at 7.45 Å.", "This is the lowest state found from 13 collinear starts. The list's distances and energies, per Fe, are from rougher runs with fewer k-points, on the structure relaxed from parallel spins. With the two compared states relaxed and with the full k-points, this state lies 2.2 meV per Fe below parallel spins. The list leaves out further states, from −2.1 up.", "The electrons with a U may settle in several states, and this is the lowest that a search found in this cell."]}}